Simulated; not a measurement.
{"formula": "Y5Ru2O12", "space_group": "C2/m", "property": "band gap and magnetic moments under pressure", "method": {"name": "r²SCAN, from cells of slightly less and more volume with the shape and atoms relaxed, at 0 K", "program": "dft", "known_error": "In our tests of r²SCAN on nine mostly stiff crystals without moments, the gap's dE/d ln V was on average 1.0 eV from the measured one and its dE/dP 7 meV per GPa, though a soft crystal's error per GPa can be many times that, and those tests say nothing of a magnet's slopes."}, "notes": ["The remaining notes are on the crystal's structure and ground state.", "r²SCAN can choose the wrong magnetic order, or give one to a crystal that really has none."], "caution": "Some of these results are doubtful; see the notes after them.", "structure": {"cell": {"a": 12.407, "b": 5.623, "c": 7.42, "beta": 107.73}, "sites": [["Y", "2a", 0, 0, 0], ["Y", "4i", 0.3032, 0, 0.1425], ["Y", "4i", 0.3129, 0, 0.671], ["Ru", "4h", 0, 0.2201, 0.5], ["O", "4i", 0.0002, 0, 0.2983], ["O", "4i", 0.4985, 0, 0.3255], ["O", "8j", 0.1532, 0.2515, 0.0738], ["O", "8j", 0.1641, 0.2493, 0.5831]], "relaxed_in": "r²SCAN", "starting_structure": "a calculated one from the Open Quantum Materials Database"}, "values": {"gap_slope_with_pressure_meV_per_GPa": null, "gap_slope_with_log_volume_eV": null, "log_moment_slope_with_log_volume": 0.26, "hydrostatic_bulk_modulus_GPa": 172}, "ground_state": {"method": "r²SCAN", "program": "dft", "energy_above_hull_meV_per_atom": 27, "band_gap_eV": 0.34, "magnetic_order": "antiferromagnetic", "kind_of_order_is_decided_in_this_method": false}, "notes_on_the_results": {"notes": ["With 1% less and more volume (steps of 0.01 in ln V), and the shape and atoms relaxed, in the same magnetic order, the pressure changes by +1.75 and −1.68 GPa, which is a bulk modulus of 172 GPa. Each 1% of volume changes a by 0.28%, b by 0.35% and c by 0.35%, and the angles too.", "The r²SCAN gap changes by +13 meV when squeezed and by −27 meV when stretched. Those make no single slope. The squeezed side alone gives a dE/d ln V of −1.32 eV and the stretched side −2.74, and neither counts as a result.", "The least direct gap changes by +5 meV when squeezed and by −5 meV when stretched, so its dE/d ln V is −0.51 eV and its dE/dP is 3.0 meV per GPa.", "The integral of the spin density's size, which is 0.16 μB per atom, changes by −0.26% when squeezed and by +0.26% when stretched, so d ln m/d ln V is 0.26.", "A slope of under 1 eV in the volume is within the method's error, so even its sign is unsure.", "The remaining notes are on the crystal's structure and ground state.", "The crystal lies 27 meV per atom above another structure of this formula, one built by analogy with a form of Tb₅Ru₂O₁₂, in space group C2/m, which starts out like this one and relaxes to a lower minimum.", "Without a U, the gap in r²SCAN of a compound with moments on an open d shell can be several times too narrow.", "The ground state leaves out spin–orbit coupling, which is strong on Ru, and can change or remove the moments, and with them the order and any gap."]}, "run_times": {"this_property": ["r²SCAN relaxation in a fixed cell, 9 runs (38 atoms, 80 k-points, spin-polarised): from 3.5 min (5 steps) to 9.8 min (6 steps) on 16 vCPUs, summing to 49 min.", "r²SCAN single point with band energies, 3 runs (38 atoms, 80 k-points, spin-polarised): from 65 s to 2.3 min (both of those: bands at 50 k-points) on 16 vCPUs, summing to 5.1 min.", "Together these used 14 vCPU-hours."]}}